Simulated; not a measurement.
{"formula": "WF6", "space_group": "Pnma", "property": "refractive index and optical absorption", "method": {"name": "r²SCAN+rVV10 by independent particles, moved to HSE06's gap, without excitons, local fields, phonons or spin–orbit coupling", "program": "dft", "known_error": "In our tests on three crystals of molecules or rare-gas atoms the refractive index was 6 to 9% too high, partly because their relaxed cells are denser than the measured ones."}, "notes": ["If p, d or f levels of W form a band edge, spin–orbit coupling mixes them, which can brighten a weak or forbidden transition, though not one that parity forbids.", "The onsets rest on HSE06's gap, which is too narrow in such crystals, and leave out excitons, which lower a real edge and so take back much of that error, or reverse it. In our two tests, that gap lay 0.3 and 0.4 eV above the measured edge of absorption.", "The remaining notes are on the crystal's structure and ground state.", "In a crystal of molecules, the gap in r²SCAN+rVV10 was typically 35 to 45% narrower than by G₀W₀ in our tests.", "With spin–orbit coupling a gap in r²SCAN+rVV10 is usually too narrow, so it needn't be nearer the real one than the gap without."], "caution": "Some of these results are doubtful; see the notes after them.", "structure": {"cell": {"a": 9.209, "b": 8.42, "c": 4.88}, "sites": [["W", "4c", 0.127, 0.25, 0.0842], ["F", "4c", 0.0096, 0.25, 0.7797], ["F", "4c", 0.2439, 0.25, 0.3903], ["F", "8d", 0.0125, 0.096, 0.2414], ["F", "8d", 0.2413, 0.0956, 0.9289]], "relaxed_in": "r²SCAN+rVV10", "starting_structure": "a measured one from the Crystallography Open Database"}, "values": {"refractive_index_at_long_wavelengths": 1.63, "electronic_permittivity": 2.67, "refractive_index_at_589_nm": 1.65, "refractive_index_at_589_nm_by_polarisation": {"along a": 1.66, "along b": 1.65, "along c": 1.65}, "birefringence_at_long_wavelengths": 0.002, "birefringence_at_589_nm": 0.002, "abbe_number": 44, "onset_of_direct_absorption_at_1_per_μm_eV": 7.1, "onset_above_band_gap_eV": 0.11, "onset_of_direct_absorption_at_10_per_μm_eV": 7.19, "direct_absorption_at_589_nm_per_μm": 0, "efficiency_of_an_ideal_solar_cell_0.5_μm_thick_by_direct_absorption_percent": 0.0}, "ground_state": {"method": "r²SCAN+rVV10", "program": "dft", "energy_above_hull_meV_per_atom": 0, "magnetic_order": "none"}, "notes_on_the_results": {"notes": ["Every transition is moved up by 1.43 eV, which makes the least direct gap 6.99 eV, as in HSE06. That is also its band gap.", "The transition across r²SCAN+rVV10's least direct gap, at Γ, is forbidden or nearly so: its Kane energy 2|p|²/m is under 0.01 eV. The first transition at that point whose mean Kane energy is 1 eV or more lies 0.40 eV higher.", "The polarisations' onsets lie close together: their spread, from where one reaches 1 per μm to where all do, is 0.04 eV.", "Up to 14 eV, the mean ε₂, smoothed by 0.1 eV, has peaks of 12 at 7.8 eV and 6.6 at 13.2 eV.", "Spin–orbit coupling, which is left out, narrows the least direct gap by 0.12 eV, and may move the onsets by as much.", "The remaining notes are on the crystal's structure and ground state.", "Its volume ends 6% smaller than in the measured structure from which it began. The calculation leaves out thermal and zero-point expansion."]}, "run_times": {"this_property": ["HSE06 single point with band energies (28 atoms, 16 k-points, bands at 4 k-points): 31 s on 16 vCPUs (AMD EPYC).", "r²SCAN+rVV10 single point with independent-particle optics (28 atoms, 54 k-points, 220 bands, k·p interpolation between the k-points): 2.8 min on 4 vCPUs (Intel Xeon).", "r²SCAN+rVV10 single point with independent-particle optics (28 atoms, 54 k-points, 1 k-point for the optics, 77 empty bands): 21 s on 16 vCPUs (Intel Xeon).", "Together these used 25 vCPU-minutes."]}}